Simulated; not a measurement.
{"material": "amorphous Hf₅₁Ta₂₆Al₁₅Zr₈ oxide", "family": "optical oxide films and glasses", "design": {"base": "Hf", "second": "Al", "second_percent": 15, "third": "Zr", "third_percent": 8, "fourth": "Ta", "fourth_percent": 26}, "nominal_atomic_percent": {"Al": 4.91, "Hf": 16.69, "O": 67.27, "Ta": 8.51, "Zr": 2.62}, "method": "One cell of this glass, which learned potentials quenched from the melt and DFT then relaxed. One cell's values scatter about the glass's. Springs kept the hot anions from pairing. So fast a quench leaves more disorder than a real glass has, and the composition may really crystallise or unmix. VASP then calculated the cells in r²SCAN+rVV10 at one k-point, without spin. A cell counts as relaxed if no force is over 0.15 eV/Å. A learned potential proposes how the ions follow a strain or a field, and directions in which it slides are pinned. That can leave one cell's modulus a fifth too high. The moduli are Voigt's averages, an upper bound. Neighbours are counted within 1.32 times the cation's usual distance to its three nearest anions, and their means are over the cations. The mean bond length averages each kind of bond's median. The formation energy is from the elements' crystals and molecules, whose runs had their own cutoff and k-meshes, with no correction. The electrons' responses are plain r²SCAN's. The spectrum is of independent electrons on a finer mesh, with the empty bands raised by HSE06's shift. Tauc's line is fitted where α is 30,000 to 200,000 per cm, and no gap is given where it ends well below the cells' lowest transitions. The index is at 633 nm, from ε∞ in a finite field, with that spectrum's dispersion.", "check_against_measurements": {"summary": "Against measurements on dense films and bulk glasses of oxides and oxynitrides, this method's mean error, and its root-mean-square error in a change, were: density 1% low and 5% (45 cases); Young's modulus 18% low and 21% (29 cases); index 1% high and 3% (34 cases); dielectric constant κ 3% low and 37% (76 cases); Tauc gap 13% low and 23% (31 cases, and 1 with no value). Over amorphous materials of all sorts, they were 1% high and 2% for 50 bond lengths, and 1% high and 13% for 53 coordination numbers. No formation energy or thermal conductivity was compared.", "properties": {"density": {"bar": "met", "least_change_taken_as_resolved": "12%"}, "Young's modulus": {"bar": "missed, with an error in a change of 21% (23% among films), against a bar of 11% and 64% for predicting no change", "least_change_taken_as_resolved": "26%"}, "refractive index": {"bar": "missed, with an error in a change of 4.1% among films, against a bar of 3.5% and 19% for predicting no change", "least_change_taken_as_resolved": "7%"}, "dielectric constant κ": {"bar": "missed, with an error in a change of 37% (45% among films), against a bar of 15% and 90% for predicting no change", "least_change_taken_as_resolved": "57%"}, "Tauc gap": {"bar": "missed, with an error in a change of 23%, against a bar of 9% and 39% for predicting no change", "least_change_taken_as_resolved": "26%"}, "mean bond length": {"bar": "missed, with an error in a change of 2.7% among films, against a bar of 2% and 22% for predicting no change", "least_change_taken_as_resolved": "4%"}, "mean coordination number": {"bar": "missed, with an error in a change of 13% (15% among films), against a bar of 10% and 69% for predicting no change", "least_change_taken_as_resolved": "17%"}}}, "atoms_in_the_cell": {"Al": 5, "Hf": 17, "O": 65, "Ta": 7, "Zr": 3}, "density_g_per_cm3": 7.709, "youngs_modulus_gpa": 121.129, "mean_coordination": 5.812, "mean_bond_length_angstrom": 2.031, "formation_energy_ev_per_atom": -3.463, "static_dielectric_constant": 16.306, "refractive_index": 2.031, "tauc_gap_ev": 5.248, "bulk_modulus_gpa": 104.009, "shear_modulus_gpa": 46.378, "electronic_dielectric_constant": 3.999, "hse06_gap_between_levels_at_gamma_ev": 5.013, "failures": [], "structure_from_the_learned_potential": {"cubic_cell_side_angstrom": 10.779, "positions_angstrom": {"Al": [[5.453, 4.401, 6.659], [3.208, 9.425, 9.173], [10.178, 5.668, 4.89], [0.744, 0.448, 10.459], [4.118, 4.206, 9.359]], "Hf": [[8.2, 3.256, 6.1], [6.239, 10.706, 6.571], [6.687, 5.795, 4.395], [6.869, 8.412, 9.695], [0.367, 2.02, 4.556], [3.815, 8.658, 4.473], [9.567, 0.121, 7.276], [10.531, 8.367, 9.942], [8.381, 10.209, 1.139], [1.747, 2.673, 1.661], [1.3, 5.451, 10.286], [8.769, 6.289, 1.221], [1.277, 7.459, 7.016], [0.058, 9.094, 4.076], [8.661, 7.972, 6.93], [1.523, 6.703, 2.286], [8.627, 5.073, 8.844]], "O": [[9.032, 2.336, 4.373], [2.08, 5.822, 6.371], [5.532, 7.672, 3.727], [5.332, 6.148, 6.019], [6.183, 2.198, 0.367], [7.18, 4.493, 7.552], [6.735, 7.37, 7.918], [4.741, 4.636, 0.249], [2.12, 2.812, 3.892], [5.902, 7.445, 0.345], [9.63, 9.477, 5.729], [3.011, 0.129, 8.26], [2.707, 5.654, 3.602], [3.971, 3.94, 5.696], [10.609, 0.908, 8.864], [1.648, 0.603, 1.322], [6.922, 10.165, 4.786], [5.478, 5.125, 2.695], [10.734, 6.775, 3.624], [7.791, 9.683, 7.765], [4.864, 3.37, 7.976], [9.585, 3.685, 7.554], [8.554, 8.246, 0.198], [3.945, 2.128, 9.761], [1.397, 4.648, 1.431], [8.568, 5.01, 4.857], [2.985, 8.151, 7.858], [1.646, 9.505, 10.143], [10.423, 4.457, 9.686], [1.084, 8.753, 2.288], [3.639, 10.258, 3.434], [9.205, 4.521, 2.02], [6.65, 9.656, 2.112], [6.948, 10.356, 10.389], [9.02, 7.044, 8.783], [3.833, 2.543, 1.951], [4.063, 10.259, 0.101], [9.058, 9.275, 2.938], [5.64, 0.739, 8.415], [0.374, 4.2, 5.088], [10.746, 2.383, 2.539], [2.106, 2.546, 7.169], [7.835, 1.301, 6.713], [2.776, 6.612, 0.505], [4.478, 5.84, 8.565], [10.576, 1.582, 6.427], [6.45, 3.885, 5.261], [4.969, 8.802, 8.99], [1.847, 8.425, 5.177], [7.689, 6.829, 2.775], [10.149, 10.168, 0.127], [7.794, 5.308, 10.61], [2.344, 4.229, 9.205], [10.451, 9.045, 8.008], [1.063, 2.257, 10.468], [4.666, 1.1, 6.11], [6.898, 2.967, 2.732], [0.954, 6.964, 8.994], [10.226, 6.757, 6.303], [8.607, 1.375, 1.331], [0.667, 0.129, 4.107], [4.932, 8.945, 6.177], [3.365, 7.851, 2.521], [10.732, 6.81, 0.687], [7.665, 7.493, 5.259]], "Ta": [[7.23, 8.757, 3.619], [8.793, 2.786, 2.527], [2.398, 4.469, 4.994], [5.392, 3.418, 1.645], [5.289, 0.827, 10.225], [3.748, 1.725, 7.619], [4.831, 7.348, 7.548]], "Zr": [[4.629, 6.557, 1.446], [2.758, 9.831, 1.71], [0.524, 2.828, 8.467]]}}, "structure_relaxed_by_dft": {"cubic_cell_side_angstrom": 10.739, "positions_angstrom": {"Al": [[5.39, 4.52, 6.774], [3.212, 9.4, 9.162], [10.111, 5.63, 4.887], [0.733, 0.471, 10.43], [4.151, 4.098, 9.321]], "Hf": [[8.096, 3.244, 6.076], [6.221, 10.662, 6.531], [6.621, 5.734, 4.36], [6.92, 8.366, 9.611], [0.403, 2.018, 4.579], [3.754, 8.572, 4.442], [9.529, 0.101, 7.259], [10.491, 8.345, 9.939], [8.336, 10.209, 1.134], [1.763, 2.67, 1.67], [1.338, 5.42, 10.223], [8.742, 6.27, 1.207], [1.205, 7.497, 7.014], [0.037, 9.066, 4.027], [8.586, 7.93, 6.858], [1.51, 6.662, 2.277], [8.63, 5.085, 8.795]], "O": [[9.021, 2.308, 4.406], [2.036, 5.86, 6.371], [5.477, 7.625, 3.639], [5.267, 6.204, 5.917], [6.183, 2.136, 0.401], [7.166, 4.589, 7.524], [6.69, 7.361, 7.817], [4.764, 4.602, 0.229], [2.147, 2.839, 3.902], [5.924, 7.4, 0.305], [9.593, 9.411, 5.701], [3.034, 0.128, 8.211], [2.699, 5.696, 3.653], [3.929, 3.957, 5.818], [10.544, 0.895, 8.855], [1.62, 0.62, 1.333], [6.935, 10.073, 4.783], [5.404, 5.099, 2.688], [10.678, 6.753, 3.635], [7.768, 9.64, 7.755], [4.97, 3.251, 7.968], [9.495, 3.624, 7.526], [8.531, 8.229, 0.242], [3.943, 2.125, 9.746], [1.437, 4.644, 1.424], [8.515, 4.933, 4.785], [2.957, 8.108, 7.87], [1.636, 9.484, 10.109], [10.42, 4.448, 9.601], [1.038, 8.713, 2.243], [3.608, 10.198, 3.448], [9.251, 4.533, 2.011], [6.586, 9.682, 2.103], [6.943, 10.309, 10.332], [8.903, 7.108, 8.805], [3.833, 2.492, 1.954], [4.032, 10.195, 0.096], [9.006, 9.229, 2.905], [5.623, 0.704, 8.364], [0.372, 4.186, 5.114], [0.003, 2.415, 2.577], [2.103, 2.535, 7.102], [7.802, 1.276, 6.676], [2.79, 6.597, 0.478], [4.551, 5.66, 8.34], [10.571, 1.544, 6.44], [6.345, 3.899, 5.321], [4.972, 8.748, 8.95], [1.793, 8.409, 5.164], [7.634, 6.782, 2.742], [10.105, 10.152, 0.145], [7.793, 5.248, 10.561], [2.389, 4.213, 9.134], [10.445, 8.993, 7.963], [1.07, 2.272, 10.422], [4.666, 1.081, 6.021], [6.9, 3.043, 2.76], [0.927, 6.937, 8.967], [10.127, 6.65, 6.355], [8.603, 1.407, 1.369], [0.666, 0.136, 4.066], [4.874, 8.905, 6.132], [3.312, 7.836, 2.485], [10.701, 6.773, 0.672], [7.624, 7.428, 5.194]], "Ta": [[7.177, 8.697, 3.555], [8.794, 2.819, 2.569], [2.387, 4.483, 5.039], [5.381, 3.389, 1.638], [5.277, 0.793, 10.18], [3.768, 1.725, 7.535], [4.782, 7.347, 7.484]], "Zr": [[4.637, 6.56, 1.433], [2.724, 9.8, 1.711], [0.506, 2.802, 8.407]]}}, "run_times": ["melt and quench on the learned potential PET-MAD-S 1.6 (with VASP's single points, to correct its pressure), 6 runs (97 to 104 atoms): 4,900 to 7,391 s each on 4 vCPUs (AMD EPYC).", "r²SCAN+rVV10 relaxation in VASP, 6 runs (97 to 104 atoms): 481 to 2,062 s each on 16 vCPUs (AMD EPYC, Intel Xeon).", "r²SCAN response to a field in VASP, 4 runs (97 to 104 atoms): 928 to 2,344 s each on 16 vCPUs (AMD EPYC, Intel Xeon).", "r²SCAN+rVV10 force constants in VASP, 4 runs (97 to 104 atoms): 435 to 1,098 s each on 16 vCPUs (AMD EPYC, Intel Xeon).", "r²SCAN+rVV10 elastic constants in VASP, 6 runs (97 to 104 atoms): 991 to 1,430 s each on 16 vCPUs (AMD EPYC, Intel Xeon).", "HSE06 levels in VASP, 4 runs (97 to 104 atoms): 206 to 369 s each on 16 vCPUs (AMD EPYC, Intel Xeon).", "r²SCAN optical spectrum in VASP, 4 runs (97 to 104 atoms): 589 to 806 s each on 16 vCPUs (AMD EPYC, Intel Xeon)."]}